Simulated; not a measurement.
{"formula": "KCdSb", "space_group": "Pnma", "property": "orbital make-up of the electronic states", "method": {"name": "r²SCAN+rVV10, with Löwdin's projections of the states", "program": "our DFT code", "known_error": "In our tests on 61 crystals, our DFT code and VASP agreed within 0.05 eV on a centre and 1 point on a share nine times in ten, but another choice of orbitals often changes a share by 10 to 60% of itself, and typically moves a centre by 0.1 eV, or by 0.3 for an early metal's d and 0.7 for a metal's p."}, "notes": ["Our DFT code projects the states on free atoms' orbitals, made orthogonal by Löwdin's method, and our own script averages over energy, so counts and shares are approximate.", "A shell's centre is the mean energy of the middle 80% of its filled states, over all its element's atoms, and its marks are the means around their 10% and 90% points. Its count includes its share of the bonds, so a formally empty shell has one too.", "In our tests against measurement (in arXiv:1505.05245 and arXiv:2007.11150), r²SCAN put the d states of Zn and Cd 1.6 to 3.2 eV too high.", "Energies are from the valence-band top, and states are counted down to −17 eV. A shell may have gaps between its marks, so its centre is a mean and needn't be a level. Weight in a distant band can pull a mark far out, and the centre too.", "The shares of the highest filled and the lowest empty state are means over any states that are degenerate with them. Those within 0.3 eV can differ, since a flatter band nearby can outweigh that state.", "These states are calculated without spin–orbit coupling, which would split Sb 5p.", "The remaining notes are on the crystal's structure and ground state.", "With spin–orbit coupling a gap in r²SCAN+rVV10 is usually too narrow, so it needn't be nearer the real one than the gap without."], "caution": "Some of these results are doubtful; see the notes after them.", "structure": {"cell": {"a": 8.534, "b": 4.982, "c": 8.384}, "sites": [["K", "4c", -0.0016, 0.25, 0.1796], ["Cd", "4c", 0.1574, 0.25, 0.5834], ["Sb", "4c", 0.3065, 0.25, 0.8989]], "relaxed_in": "r²SCAN+rVV10", "starting_structure": "a calculated one from the Alexandria database"}, "values": {"filled_shells": {"K 3p": {"electrons_per_atom": 6.0, "centre_eV": -14.75, "lower_mark_eV": -14.9, "upper_mark_eV": -14.7}, "Cd 4d": {"electrons_per_atom": 10.0, "centre_eV": -8.94, "lower_mark_eV": -9.4, "upper_mark_eV": -8.5}, "Sb 5s": {"electrons_per_atom": 1.8, "centre_eV": -8.94, "lower_mark_eV": -9.8, "upper_mark_eV": -5.9}, "Sb 5p": {"electrons_per_atom": 4.6, "centre_eV": -1.91, "lower_mark_eV": -4.3, "upper_mark_eV": -0.6}}, "shares_within_0.3_eV_of_the_valence_band_top_percent": {"Sb 5p": 91, "Cd 4d": 2, "the rest": 6}, "shares_within_0.3_eV_of_the_conduction_band_bottom_percent": {"Sb 5s": 22, "Sb 5p": 18, "the rest": 60}, "shares_of_the_highest_filled_state_percent": {"Sb 5p": 94, "Cd 4d": 3, "the rest": 3}, "shares_of_the_lowest_empty_state_percent": {"Sb 5s": 43, "Sb 5p": 2, "the rest": 56}}, "ground_state": {"method": "r²SCAN+rVV10", "program": "our DFT code", "energy_above_hull_meV_per_atom": 0, "magnetic_order": "none"}, "notes_on_the_results": {"notes": ["The highest energy at which K 3p holds most of the states is −14.63 eV, and the next band begins 4.60 eV above that.", "At the conduction-band bottom the band is so light that few k-points lie near it, so the shares within 0.3 eV of it may be off by 10 points.", "The rest of the states lies in shells that aren't named, such as most elements' outer s, or in no orbital, as between the atoms. At the conduction-band bottom it is so large that the named shells are a poor description. Most metals' empty p shells aren't projected on, so their neighbours' counts and shares take in part of that weight.", "The remaining notes are on the crystal's structure and ground state.", "In r²SCAN+rVV10, a gap as narrow as this crystal's is often half the real one, or less."]}, "run_times": {"this_property": ["Our DFT code, r²SCAN+rVV10 single point with density of states (12 atoms, 96 k-points, 539-point k-mesh for the density of states): 41 s on 16 vCPUs (Intel Xeon)."]}}